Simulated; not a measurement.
{"formula": "BaPt(SO4)2", "space_group": "C2/m", "property": "spin–orbit splittings at the band edges", "method": {"name": "r²SCAN with spin–orbit coupling", "program": "dft", "known_error": "In our tests on 11 semiconductors with no atom heavier than tellurium, r²SCAN's split-off energies were typically 5% under the measured ones (in Carrier and Wei, arXiv:cond-mat/0403409), while its gaps are usually too narrow, and its spin splittings have had only one test against measurement (Sakano et al., arXiv:1205.3005)."}, "notes": ["The bands, and so the gap, were made self-consistent with spin–orbit coupling, with no atom moved.", "The crystal has an inversion, which with time reversal keeps every level twofold, so no band's spins are split.", "Coordinates of k are in the reciprocal axes of the conventional cell.", "The remaining notes are on the crystal's structure and ground state.", "In our tests on compounds of Rh, Ir, Pd, Pt or Au with oxygen or a halogen, the gap in r²SCAN was typically 30 to 50% narrower than HSE06's, which may itself be too wide."], "values": {"r²SCAN_gap_without_the_coupling_eV": 2.28, "r²SCAN_gap_with_the_coupling_eV": 2.22, "valence_top_at": "near k = (0.46, 0.5, −0.48)", "conduction_bottom_at": "near k = (0.17, 0.5, 0.42)", "valence_spin_splitting_meV": 0, "valence_spin_splitting_coefficient_α_eV_Å": 0, "conduction_spin_splitting_meV": 0, "conduction_spin_splitting_coefficient_α_eV_Å": 0}, "structure": {"cell": {"a": 10.57, "b": 5.048, "c": 8.212, "beta": 119.53}, "sites": [["Ba", "2a", 0, 0, 0], ["Pt", "2c", 0, 0, 0.5], ["S", "4i", 0.406, 0, 0.23], ["O", "4i", 0.2853, 0, 0.2657], ["O", "4i", 0.3672, 0, 0.032], ["O", "8j", 0.0027, 0.2592, 0.3145]], "relaxed_in": "r²SCAN", "starting_structure": "a calculated one from the Alexandria database"}, "ground_state": {"method": "r²SCAN", "program": "dft", "energy_above_hull_meV_per_atom": 30, "magnetic_order": "none"}, "notes_on_the_results": {"notes": ["Without the coupling, neither edge is a threefold level that lies clear of the other bands, so no split-off energy is given."]}, "run_times": {"this_property": ["r²SCAN+SOC single point with band energies (12 atoms, 60 k-points, with a search for the band edges over many further k-points): 16 s on 16 vCPUs (AMD EPYC)."]}}